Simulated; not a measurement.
{"formula": "C14H2F10N2", "space_group": "P2_1/c", "property": "spin–orbit splittings at the band edges", "method": {"name": "r²SCAN with spin–orbit coupling", "program": "dft", "known_error": "In our tests on 11 semiconductors with no atom heavier than tellurium, r²SCAN's split-off energies were typically 5% under the measured ones (in Carrier and Wei, arXiv:cond-mat/0403409), while its gaps are usually too narrow, and its spin splittings have had only one test against measurement (Sakano et al., arXiv:1205.3005)."}, "notes": ["The bands, and so the gap, were made self-consistent with spin–orbit coupling, with no atom moved.", "The crystal has an inversion, which with time reversal keeps every level twofold, so no band's spins are split.", "Coordinates of k are in the reciprocal axes of the conventional cell.", "The remaining notes are on the crystal's structure and ground state.", "In a crystal of molecules, the gap in r²SCAN+rVV10 was typically 35 to 45% narrower than by G₀W₀ in our tests."], "values": {"r²SCAN_gap_without_the_coupling_eV": 2.52, "r²SCAN_gap_with_the_coupling_eV": 2.52, "valence_top_at": "zone-boundary point k = (0.5, 0, 0)", "conduction_bottom_at": "Γ", "valence_spin_splitting_meV": 0, "valence_spin_splitting_coefficient_α_eV_Å": 0, "conduction_spin_splitting_meV": 0, "conduction_spin_splitting_coefficient_α_eV_Å": 0}, "structure": {"cell": {"a": 6.651, "b": 7.638, "c": 12.877, "beta": 104.46}, "sites": [["C", "4e", 0.0072, 0.085, 0.1765], ["C", "4e", 0.0483, 0.2326, 0.5336], ["C", "4e", 0.0812, 0.6586, 0.4243], ["C", "4e", 0.2112, 0.1163, 0.2306], ["C", "4e", 0.2524, 0.1988, 0.5866], ["C", "4e", 0.2905, 0.6265, 0.4871], ["C", "4e", 0.335, 0.2237, 0.1854], ["H", "4e", 0.3485, 0.7069, 0.5583], ["N", "4e", 0.4047, 0.5042, 0.4629], ["F", "4e", 0.0239, 0.661, 0.0633], ["F", "4e", 0.1041, 0.0152, 0.7745], ["F", "4e", 0.2878, 0.0484, 0.3271], ["F", "4e", 0.3688, 0.0953, 0.5429], ["F", "4e", 0.4696, 0.7467, 0.7619]], "relaxed_in": "r²SCAN+rVV10", "starting_structure": "a measured one from the Crystallography Open Database"}, "ground_state": {"method": "r²SCAN+rVV10", "program": "dft", "energy_above_hull_meV_per_atom": 380, "magnetic_order": "none"}, "notes_on_the_results": {"notes": ["Without the coupling, neither edge is a threefold level that lies clear of the other bands, so no split-off energy is given.", "The remaining notes are on the crystal's structure and ground state.", "Its volume ends 6% smaller than in the measured structure from which it began. The calculation leaves out thermal and zero-point expansion."]}, "run_times": {"this_property": ["r²SCAN single point, 2 runs (56 atoms): 13 s (16 k-points) and 38 s (75 k-points) on 16 vCPUs (Intel Xeon).", "r²SCAN single point with band energies, 3 runs (56 atoms, 16 k-points): from 17 s (bands at 35 k-points) to 38 s (bands at 68 k-points) on 16 vCPUs (Intel Xeon), summing to 75 s.", "r²SCAN+SOC single point with band energies (56 atoms, 16 k-points, with a search for the band edges over many further k-points): 71 s on 16 vCPUs (Intel Xeon).", "Together these used 53 vCPU-minutes."]}}